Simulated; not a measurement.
{"formula": "MgZnSe2", "space_group": "P-4m2", "property": "point defect", "of": {"defect": "Se vacancy"}, "method": {"name": "HSE06 supercell at one k-point, with the atoms relaxed from where r²SCAN+rVV10 left them after a search in PBEsol, and corrected for its size, with r²SCAN+rVV10's changes of energy in a larger supercell of 96 atoms", "program": "VASP 6.6.1, with our DFT code for the band gap and the permittivities, and pydefect 0.10.1 for the correction", "known_error": "Seven anion vacancies' levels were 0.5 eV from measured ones on average; those tests had no larger supercell and no relaxation in the hybrid."}, "notes": ["Charges from +2 to −2 were calculated, in a supercell of 48 atoms whose images lie 10.8 Å apart. There, at one mean-value k-point, away from Γ, VASP relaxed 13 defect structures with PBEsol, and then, with r²SCAN+rVV10, the best at each charge that the defect held. A relaxation stops, often at its first step in the second functional, once it is predicted to gain under 4 meV more in the first or 8 meV in the second, and that gain is counted. One that runs out of steps may have up to 50 meV left. The size correction (after Kumagai and Oba) uses a static permittivity of 7.8 to 8.1 by axis.", "The remaining notes are on the crystal's structure and ground state.", "The gap in r²SCAN+rVV10 is typically 20 to 30% too narrow, by our tests."], "caution": "Some of these results are doubtful; see the notes after them.", "structure": {"cell": {"a": 4.08, "c": 5.817}, "sites": [["Mg", "1a", 0, 0, 0], ["Zn", "1c", 0.5, 0.5, 0.5], ["Se", "2g", 0, 0.5, 0.2629]], "relaxed_in": "r²SCAN+rVV10", "starting_structure": "an ordered model of a disordered alloy, made by putting other elements into a structure from the Materials Project or the Crystallography Open Database and relaxing it with the learned potential PET-OMat"}, "values": {"host_band_gap_eV": 2.94, "stable_charges": [2, 0, -1], "transition_levels": [{"charges": "+2/0", "above_valence_band_eV": 1.69, "below_conduction_band_eV": 1.25}, {"charges": "0/-1", "above_valence_band_eV": 2.88, "below_conduction_band_eV": 0.06}]}, "ground_state": {"method": "r²SCAN+rVV10", "program": "our DFT code", "energy_above_hull_meV_per_atom": 30, "magnetic_order": "none"}, "notes_on_the_results": {"notes": ["VASP then relaxed the perfect cell and five of the defect's structures in HSE06, on the same lattice but without dispersion forces. The perfect cell's atoms moved by up to 0.01 Å, which gained 0.00 eV, and the defect's structures were given the same moves beforehand. The valence-band top is the perfect cell's highest level, moved by r²SCAN's step from its k-point to the true top, and the gap of 2.9 eV is HSE06's by our DFT code.", "With r²SCAN+rVV10, VASP also relaxed the states that are stable or nearly so in a larger supercell, of 96 atoms whose images lie 14.2 Å apart, and corrected them likewise. That changed their energies by +0.01 eV at +2, +0.05 eV at +1, +0.05 eV at 0, −0.08 eV at −1 and −0.16 eV at −2. HSE06 wasn't run in that cell, and its energies at those charges are given the same changes. A still larger cell might move a level by up to as much again, either way.", "As the Fermi level rises through the gap, the defect's charge goes from +2 to 0, then −1. (+2/0) lies 1.69 eV above the valence-band top and 1.25 eV below the conduction-band bottom. It takes more than one electron at once (negative U), and there the charge +1 lies 0.20 eV higher. (0/−1) lies 2.88 eV above the valence-band top and 0.06 eV below the conduction-band bottom.", "Counting from the valence-band top, the study from r²SCAN+rVV10's energies, in the same gap, has (+2/0) at 1.56 eV; (0/−1) at 2.71 eV.", "At a charge of +2, its 2 nearest Zn (at first 2.47 Å away) move about 0.65 Å outwards, and its 2 nearest Mg (at first 2.54 Å away) move about 0.55 Å outwards. At a charge of 0, its 2 nearest Zn (at first 2.47 Å away) move by up to 0.6 Å outwards and 0.7 Å inwards, and its 2 nearest Mg (at first 2.54 Å away) move about 0.4 Å inwards. At a charge of −1, with one unpaired electron and 56% of the atoms' spin on two Zn, its 2 nearest Zn (at first 2.47 Å away) move about 0.45 Å inwards, and its 2 nearest Mg (at first 2.54 Å away) move about 0.55 Å inwards.", "The defect's own relaxation in HSE06 gained 0.00 eV at +2, 0.01 eV at +1, 0.00 eV at 0, 0.01 eV at −1 and 0.01 eV at −2.", "The following capture's numbers are only for information, and aren't settled, since one of its two states isn't counted as stable. At a charge of 0 the defect can capture a hole from the valence-band top, which frees 1.49 eV. The atoms then move, by 10.6 amu^½ Å in mass-weighted distance, and give 1.18 eV to phonons, so the emission peaks at 0.32 eV. Of that relaxation, 0.14 eV is the correction for the cell's size, mostly for the ions' polarisation beyond it. The motion and its forces are only those within the cell. By the forces that set off that motion, the phonons' mean energy is 20 meV, and so the Huang–Rhys factor is 60. That makes the band 0.36 eV wide at half its height in the cold, and 0.59 eV at 300 K. The two states' parabolas cross 0.02 eV up, which is the classical barrier to capture without light. Any error in HSE06's gap passes into these energies. This capture is at the level (+1/0), 1.49 eV above the valence-band top and 1.45 eV below the conduction-band bottom. That isn't among the levels above, since the state at a charge of +1 misses being stable by 0.20 eV where it comes nearest. In that state, with one unpaired electron and 36% of the atoms' spin on two Mg, its 2 nearest Zn (at first 2.47 Å away) move about 0.5 Å outwards, and its 2 nearest Mg (at first 2.54 Å away) move about 0.2 Å inwards.", "The level (0/−1) lies so near the conduction-band bottom that the charge −1 may not be stable. HSE06 often makes so wide a gap too narrow, by a few tenths of an eV or, in the widest, by over 2 eV, so levels may lie further from one edge or both than is given, and one just inside the true gap may be missed.", "The remaining notes are on the crystal's structure and ground state.", "Another structure of this formula, one from Alexandria in space group Pna2_1, lies 6 meV per atom below the crystal."]}, "run_times": {"this_property": ["Our DFT code, r²SCAN single point, 2 runs (4 atoms): 5 s (96 k-points) and 6 s (392 k-points) on 4 vCPUs (AMD EPYC).", "Our DFT code, r²SCAN single point with band energies, 3 runs (4 atoms): from 4 s (96 k-points, bands at 3 k-points) to 8 s (96 k-points, bands at 78 k-points) on 4 vCPUs (AMD EPYC), summing to 17 s.", "Our DFT code, HSE06 single point with band energies (4 atoms, 108 k-points, bands at 1 k-point): 15 s on 16 vCPUs (AMD EPYC).", "Our DFT code, r²SCAN DFPT Γ-point phonons, permittivity and Born charges with their ground state (4 atoms, 150 k-points, further k-points of its own for the field's response): 31 s on 4 vCPUs (AMD EPYC).", "pydefect, finite-size charge corrections, 24 runs: 2 to 3 s each on 4 vCPUs, summing to 51 s.", "Its runs, timed or not, include those on the perfect crystal, and the semilocal search for the defect's structures."]}}